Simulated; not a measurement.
{"formula": "Ag5(PO4)Se", "space_group": "P4/nmm", "property": "point defect", "of": {"defect": "Ag vacancy", "site": ["Ag", "2c", 0.25, 0.25, 0.0308]}, "method": {"name": "r²SCAN supercell at one k-point, searched from several starting structures in PBEsol, corrected for its size, and set against HSE06's band edges", "program": "VASP 6.6.1, with our DFT code for the band edges and the permittivity, and pydefect 0.10.1 for the correction"}, "notes": ["The remaining notes are on the crystal's structure and ground state.", "r²SCAN puts Cu's and Ag's filled d levels too high, so such a compound's gap is typically 0.8 to 1.5 eV too narrow, and can close."], "values": {"host_band_gap_eV": 1.35, "stable_charges": [0, -1], "transition_levels": [{"charges": "0/-1", "above_valence_band_eV": 0.06, "below_conduction_band_eV": 1.29, "kind": "shallow acceptor"}], "formation_energy_with_fermi_level_at_valence_band_top_eV": {"0": 1.21, "-1": 1.27}, "formation_energy_with_fermi_level_in_mid_gap_eV": 0.59, "growth_for_these_energies": {"favours_the_defect": "most", "chemical_potentials_from_elements_at_0_K_eV": {"Ag": -0.27}, "in_equilibrium_with": ["O₂ gas at 1000 K and 1 bar", "elemental Se", "solid AgPO₃ from the Materials Project"]}, "opposite_growth": {"chemical_potentials_from_elements_at_0_K_eV": {"Ag": 0.0}, "in_equilibrium_with": ["elemental Ag"], "adds_to_formation_energy_eV": 0.27}}, "structure": {"origin_choice": 2, "cell": {"a": 6.872, "c": 7.29}, "sites": [["Ag", "2c", 0.25, 0.25, 0.0308], ["Ag", "8j", 0.032, 0.032, 0.3053], ["P", "2a", 0.75, 0.25, 0], ["O", "8i", 0.25, 0.5656, 0.8775], ["Se", "2c", 0.25, 0.25, 0.5082]], "relaxed_in": "r²SCAN", "starting_structure": "a calculated one from the Materials Project"}, "ground_state": {"method": "r²SCAN", "program": "our DFT code", "energy_above_hull_meV_per_atom": 0, "magnetic_order": "none"}, "notes_on_the_results": {"notes": ["Charges from +1 to −1 were calculated, in a supercell of 66 atoms whose images lie 9.7 Å apart. There, at one mean-value k-point, away from Γ, VASP relaxed ten defect structures with PBEsol, and then, with r²SCAN, the best at each charge that the defect held. A relaxation stops, often at its first step in the second functional, once it is predicted to gain under 4 meV more in the first or 8 meV in the second, and that gain is counted. One that runs out of steps may have up to 50 meV left. The size correction (after Kumagai and Oba) uses a static permittivity of 10.4 to 15.1 by axis. Of two sites it is on the one that is lowest at a charge of −1, by 0.00 eV in PBEsol. Its other charges were started only there, and on another site its levels may differ.", "Aligned by the mean electrostatic potential, HSE06's valence-band top lies 0.53 eV below r²SCAN's, and its conduction-band bottom 0.22 eV above r²SCAN's, whose gap is 0.60 eV with the supercell's settings. Unless it is said below, a deep level stays put while those edges move, so its depth changes by that edge's shift.", "The level (0/−1) is shallow: no deeper state of its hole was found by a search that began in PBEsol, and a hydrogen-like model with a calculated band mass of 0.81 free-electron masses binds it by roughly 0.062 eV.", "At a charge of −1, its 4 nearest O (at first 2.44 Å away) move about 0.1 Å outwards, and its 4 nearest Ag (at first 2.91 Å away) move about 0.05 Å inwards.", "O₂ is taken as no richer than at 1000 K and 1 bar, and all else is at 0 K. With the Fermi level less than 0.08 eV below the conduction-band bottom its energy is below zero, so it would form until it had pushed the Fermi level back."], "on_the_method": {"known_error": "This sort of defect wasn't checked systematically, but donors' levels deeper than 0.1 eV were 0.4 eV from measured ones on average, and anion vacancies' 0.6 eV; formation energies were 0.5 eV off for Schottky and Frenkel pairs, nearly all in halides, and a like calculation of neutral oxygen vacancies was 0.8 eV off."}}, "run_times": {"this_property": ["Our DFT code, r²SCAN single point (22 atoms, 36 k-points): 24 s on 4 vCPUs (Intel Xeon).", "Our DFT code, HSE06 single point with band energies (22 atoms, 54 k-points, bands at 1 k-point): 3.4 min on 16 vCPUs (Intel Xeon).", "Our DFT code, r²SCAN single point with band energies (22 atoms, 54 k-points, bands at 4 k-points): 37 s on 4 vCPUs (Intel Xeon).", "Our DFT code, r²SCAN DFPT Γ-point phonons, permittivity and Born charges with their ground state (22 atoms, 5×5×5 k-mesh, 8×8×8 k-mesh for the density and further k-points of its own for the field's response): 18 s on one H100 GPU.", "pydefect, finite-size charge corrections, 9 runs: 2 s each on 4 vCPUs (Intel Xeon), summing to 18 s.", "Its runs, timed or not, include those on the perfect crystal, and any on an element, but not those behind its hull of competing phases."]}}